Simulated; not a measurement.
{"material": "NbRh₃ on 3C-SiC(001)", "family": "contacts to silicon carbide", "design": {"semiconductor": "3C-SiC", "face": "(001)", "contact": "NbRh3"}, "name": "NbRh₃ on 3C-SiC(001)", "semiconductor": "3C-SiC", "semiconductor_face": "(001)", "contact": "NbRh3", "contact_structure": "relaxed from COD 1539040", "contact_space_group": "Pm-3m", "spin": "none, so any magnetic order is left out", "terminating_element": null, "segregated_element": null, "method": "Periodic cells of alternating semiconductor and contact, each with two interfaces and its own orientation of the contact, which takes the strain. The learned potential PET-MAD chose each cell's endings and arrangement. Our DFT code then relaxed all but the semiconductor's middle in r²SCAN (PAW, 480 eV). A barrier joins r²SCAN's Fermi level to the bulk's HSE06 band edges through the electrostatic potential in that middle, with spin–orbit coupling in the valence edge. It and the interface energy are means of the cell's two interfaces. The interface energy is against the bulk semiconductor and the strained contact, whose strain energy is the learned potential's, at the chemical potentials given, which are in the middle of any range that is left free, and against the pure element for any added atoms. That with no reservoir has each cell at the potentials that favour it least, of those that the two crystals allow. A relaxation has settled once its forces are under 0.12 eV/Å and the next step promises under 0.03 eV, or once they are under 0.35 eV/Å and two steps have gained under 0.03 eV.", "check_against_measurements": {"summary": "This method failed its comparison with measurements on such contacts. Against 8 published barriers of cleanly laid or reacted contacts on bare 6H-SiC, it was 0.39 eV off (root mean square), and 0.18 eV too high on average. Seven more, on oxygen-covered 3C-SiC, were 0.71 eV too low. Over all 15, the difference between two contacts was 0.51 eV off, which is worse than the 0.41 eV of predicting none, and had the right sign in only 12 of 23 pairs that differ by 0.2 eV or more. Most compounds, and interface energies, are unchecked. The calculated gaps are 0.11 to 0.14 eV under the measured ones in Hara's thesis (Kyoto University). So these values are this method's, and aren't known to be a real contact's.", "properties": {}}, "notes": ["with one cell, the barrier is that of the arrangement found, and another search could give a different one", "every interface is clean and at 0 K; the search lets the outer 3 to 4 Å of each crystal mix, which for a reactive metal can take up most or all of the contact, as that may be only 11 Å thick", "the search is short and can miss the lowest arrangement, and the barriers have no image lowering or band bending", "the k-mesh is shifted to leave out the zone's centre, so states at a band's very edge aren't sampled; a negative barrier means that the Fermi level lies in the band, and its size is rough", "VASP supplied the band edges' small steps from the k-mesh to the true extrema, and the spin–orbit shift"], "caution": "Some of these results are doubtful; see the notes after them.", "electron_barrier_eV": 0.73, "hole_barrier_eV": 1.49, "hse06_band_gap_eV": 2.22, "interface_energy_J_per_m2": 1.39, "interface_energy_with_no_reservoir_J_per_m2": 2.13, "values_are": "means over the cells", "cells_without_a_result": 0, "barrier_standard_error_eV": 0.27, "barrier_standard_error_is": "from the 0.27 eV by which such a contact's cells usually scatter", "chemical_potentials_against_the_elements_eV": {"Si": -0.36, "C": -0.36, "Nb": -1.15, "Rh": -0.38}, "cells": [{"contact_face": "(100)", "contact_strains_percent": [0.7, 0.7], "area_angstrom2": 75.8, "formula": "C72Nb15Rh54Si82", "electron_barrier_eV": 0.73, "hole_barrier_eV": 1.49, "interface_energy_J_per_m2": 1.39, "k_mesh": [4, 4, 1], "largest_force_eV_per_angstrom": 0.264, "relaxation_settled": false, "thickest_mixed_layer_angstrom": 0.5, "contact_atoms": 69, "contact_atoms_over_3.6_angstrom_from_the_semiconductors": 43, "structure_from_the_learned_potential": {"lattice_angstrom": [[6.157, 6.157, 0.0], [-6.157, 6.157, 0.0], [-1.925, 2.96, 35.249]], "species": ["Nb", "Nb", "Rh", "Rh", "Rh", "Rh", "Rh", "Nb", "Nb", "Nb", "Si", "Rh", "Rh", "Rh", "Rh", "Rh", "Rh", "Rh", "Rh", "Rh", "Si", "Si", "Si", "Si", "Si", "Si", "Si", "Si", "C", "C", "C", "C", "C", "C", "C", "C", "Si", "Si", "Si", "Si", "Si", "Si", "Si", "Si", "C", "C", "C", "C", "C", "C", "C", "C", "Si", "Si", "Si", "Si", "Si", "Si", "Si", "Si", "C", "C", "C", "C", "C", "C", "C", "C", "Si", "Si", "Si", "Si", "Si", "Si", "Si", "Si", "C", "C", "C", "C", "C", "C", "C", "C", "Si", "Si", "Si", "Si", "Si", "Si", "Si", "Si", "C", "C", "C", "C", "C", "C", "C", "C", "Si", "Si", "Si", "Si", "Si", "Si", "Si", "Si", "C", "C", "C", "C", "C", "C", "C", "C", "Si", "Si", "Si", "Si", "Si", "Si", "Si", "Si", "C", "C", "C", "C", "C", "C", "C", "C", "Si", "Si", "Si", "Si", "Si", "Si", "Si", "Si", "C", "C", "C", "C", "C", "C", "C", "C", "Si", "Si", "Si", "Si", "Si", "Si", "Si", "Si", "C", "C", "C", "C", "C", "C", "C", "C", "Si", "Si", "Si", "Si", "Si", "Si", "Si", "Si", "Si", "Rh", "Rh", "Rh", "Rh", "Rh", "Rh", "Rh", "Rh", "Rh", "Rh", "Nb", "Nb", "Nb", "Nb", "Rh", "Rh", "Nb", "Rh", "Rh", "Rh", "Rh", "Rh", "Rh", "Rh", "Rh", "Rh", "Rh", "Rh", "Rh", "Rh", "Nb", "Nb", "Nb", "Nb", "Nb", "Rh", "Rh", "Rh", "Rh", "Rh", "Rh", "Rh", "Rh", "Rh", "Rh", "Rh", "Rh", "Rh", "Rh", "Rh"], "cartesian_positions_angstrom": [[-1.758, 4.316, -14.492], [-0.509, 8.242, -14.44], [-2.942, 6.845, -14.372], [0.702, 5.72, -14.356], [4.44, 4.45, -14.275], [1.934, 9.336, -14.264], [-0.53, 2.068, -14.222], [-5.423, 5.6, -14.224], [3.165, 6.896, -14.222], [1.95, 3.299, -14.189], [-1.518, 6.316, -12.618], [-4.728, 7.52, -12.542], [5.082, 6.334, -12.416], [-2.165, 8.658, -12.387], [2.627, 4.992, -12.278], [-3.225, 4.802, -12.227], [0.215, 10.158, -12.203], [-0.141, 4.384, -12.177], [0.503, 7.312, -12.165], [3.224, 8.284, -12.054], [4.576, 4.601, -10.583], [-1.291, 7.725, -10.407], [-1.621, 4.607, -10.385], [1.415, 4.636, -10.35], [1.542, 10.751, -10.346], [-1.396, 1.524, -10.349], [1.707, 7.742, -10.285], [1.19, 1.542, -10.293], [-1.514, 9.256, -9.315], [-1.534, 6.181, -9.303], [4.6, 6.106, -9.292], [1.527, 3.092, -9.263], [-4.651, 6.15, -9.261], [1.551, 6.165, -9.23], [-1.542, 3.095, -9.24], [1.566, 9.258, -9.193], [-3.063, 9.232, -8.217], [-3.08, 6.179, -8.206], [-0.005, 6.172, -8.171], [3.096, 6.136, -8.171], [6.123, 6.135, -8.175], [-0.004, 9.256, -8.167], [-0.01, 3.097, -8.157], [-3.058, 3.087, -8.134], [-3.08, 7.704, -7.104], [3.085, 4.598, -7.09], [-0.012, 1.537, -7.09], [-0.01, 7.709, -7.084], [-3.07, 4.645, -7.083], [3.086, 7.685, -7.075], [-0.001, 4.635, -7.076], [-0.006, 10.777, -7.066], [1.536, 1.541, -6.004], [-1.546, 7.701, -5.994], [1.545, 4.617, -5.994], [1.538, 7.696, -5.993], [-4.615, 4.626, -5.99], [4.618, 7.694, -5.984], [-1.543, 10.769, -5.984], [-1.538, 4.631, -5.984], [-1.54, 3.084, -4.901], [-1.54, 6.166, -4.897], [-4.617, 6.163, -4.902], [1.538, 3.077, -4.905], [1.54, 6.157, -4.902], [1.541, 9.238, -4.904], [-1.542, 9.233, -4.896], [4.617, 6.154, -4.896], [0.0, 0.0, -3.81], [0.0, 3.079, -3.81], [-3.079, 3.079, -3.81], [-3.079, 6.157, -3.81], [3.079, 3.079, -3.81], [3.079, 6.157, -3.81], [0.0, 6.157, -3.81], [0.0, 9.236, -3.81], [0.0, 1.539, -2.721], [0.0, 4.618, -2.721], [-3.079, 4.618, -2.721], [-3.079, 7.696, -2.721], [3.079, 4.618, -2.721], [3.079, 7.696, -2.721], [0.0, 7.696, -2.721], [0.0, 10.775, -2.721], [1.539, 10.775, -1.633], [1.539, 1.539, -1.633], [4.618, 7.696, -1.633], [-1.539, 4.618, -1.633], [-1.539, 7.696, -1.633], [4.618, 4.618, -1.633], [1.539, 4.618, -1.633], [1.539, 7.696, -1.633], [-4.618, 6.157, -0.544], [1.539, 3.079, -0.544], [-1.539, 3.079, -0.544], [-1.539, 6.157, -0.544], [-1.539, 9.236, -0.544], [4.618, 6.157, -0.544], [1.539, 6.157, -0.544], [1.539, 9.236, -0.544], [-3.079, 3.079, 0.544], [-3.079, 6.157, 0.544], [0.0, 0.0, 0.544], [0.0, 3.079, 0.544], [0.0, 6.157, 0.544], [0.0, 9.236, 0.544], [3.079, 3.079, 0.544], [3.079, 6.157, 0.544], [-3.079, 4.618, 1.633], [-3.079, 7.696, 1.633], [0.0, 1.539, 1.633], [0.0, 4.618, 1.633], [0.0, 7.696, 1.633], [0.0, 10.775, 1.633], [3.079, 4.618, 1.633], [3.079, 7.696, 1.633], [4.618, 7.696, 2.721], [-1.539, 4.618, 2.721], [-4.618, 4.618, 2.721], [1.539, 1.539, 2.721], [1.539, 4.618, 2.721], [1.539, 7.696, 2.721], [-1.539, 7.696, 2.721], [4.618, 4.618, 2.721], [-1.539, 3.079, 3.81], [-1.539, 6.157, 3.81], [-4.618, 6.157, 3.81], [1.539, 3.079, 3.81], [1.539, 6.157, 3.81], [1.539, 9.236, 3.81], [-1.539, 9.236, 3.81], [4.618, 6.157, 3.81], [-0.001, -0.008, 4.894], [-0.0, 3.08, 4.9], [-3.079, 3.078, 4.913], [-3.079, 6.151, 4.903], [3.08, 3.079, 4.909], [3.08, 6.153, 4.903], [0.001, 6.151, 4.894], [0.0, 9.241, 4.901], [-0.001, 7.692, 5.966], [-0.005, 1.529, 5.966], [-3.083, 7.686, 5.992], [0.006, 4.621, 5.996], [3.077, 7.684, 6.002], [-0.004, 10.78, 6.003], [3.09, 4.624, 6.007], [-3.081, 4.622, 6.012], [-1.522, 7.683, 7.063], [1.514, 1.531, 7.065], [1.514, 7.689, 7.074], [4.64, 7.656, 7.077], [-1.53, 4.621, 7.099], [1.55, 4.634, 7.096], [-4.629, 4.64, 7.11], [4.623, 4.62, 7.124], [-1.51, 3.048, 8.133], [1.542, 3.083, 8.131], [1.504, 9.245, 8.153], [-1.524, 9.212, 8.162], [-1.506, 6.16, 8.178], [1.515, 6.166, 8.192], [-4.672, 6.176, 8.202], [4.642, 6.142, 8.234], [3.073, 8.892, 9.114], [-3.092, 6.519, 9.191], [-3.077, 8.935, 9.211], [0.029, 3.061, 9.228], [3.068, 6.463, 9.283], [-0.017, 9.193, 9.295], [0.021, 6.172, 9.397], [-0.009, 0.018, 9.494], [-2.338, 4.776, 10.829], [-0.196, 4.414, 11.075], [0.582, 7.857, 11.164], [0.564, 1.852, 11.193], [-0.515, 10.467, 11.201], [-4.384, 5.623, 11.276], [2.059, 5.601, 11.333], [-1.873, 6.957, 11.337], [4.388, 6.741, 11.383], [2.973, 8.998, 11.392], [3.076, 3.142, 11.475], [1.181, 9.872, 13.196], [-1.146, 2.447, 13.198], [-3.703, 7.397, 13.216], [3.744, 4.986, 13.231], [-2.409, 4.91, 13.24], [-1.17, 8.678, 13.242], [0.026, 6.212, 13.277], [-6.115, 6.177, 13.258], [1.217, 3.714, 13.258], [2.427, 7.372, 13.3], [-0.602, 4.33, 15.166], [4.335, 6.805, 15.181], [3.104, 3.088, 15.178], [-4.282, 5.547, 15.158], [0.633, 8.014, 15.176], [0.631, 1.871, 15.182], [-0.584, 10.486, 15.194], [-1.829, 6.789, 15.152], [3.098, 9.248, 15.142], [1.861, 5.538, 15.204], [-1.23, 2.514, 17.08], [3.714, 4.941, 17.093], [-3.672, 7.403, 17.084], [1.268, 9.85, 17.069], [0.016, 6.162, 17.086], [1.239, 3.707, 17.106], [6.186, 6.174, 17.078], [-1.202, 8.627, 17.085], [-2.446, 4.938, 17.092], [2.485, 7.417, 17.103], [-0.618, 4.335, 19.04], [4.339, 6.808, 18.992], [3.109, 3.09, 18.987], [-4.298, 5.516, 19.012], [0.642, 8.028, 19.026], [0.629, 1.84, 19.0], [-0.583, 10.487, 18.983], [-1.804, 6.78, 19.006], [3.109, 9.266, 19.058], [1.841, 5.574, 19.032]]}, "structure_relaxed_in_r2scan": {"lattice_angstrom": [[6.157, 6.157, 0.0], [-6.157, 6.157, 0.0], [-1.677, 2.995, 35.147]], "species": ["Nb", "Nb", "Rh", "Rh", "Rh", "Rh", "Rh", "Nb", "Nb", "Nb", "Si", "Rh", "Rh", "Rh", "Rh", "Rh", "Rh", "Rh", "Rh", "Rh", "Si", "Si", "Si", "Si", "Si", "Si", "Si", "Si", "C", "C", "C", "C", "C", "C", "C", "C", "Si", "Si", "Si", "Si", "Si", "Si", "Si", "Si", "C", "C", "C", "C", "C", "C", "C", "C", "Si", "Si", "Si", "Si", "Si", "Si", "Si", "Si", "C", "C", "C", "C", "C", "C", "C", "C", "Si", "Si", "Si", "Si", "Si", "Si", "Si", "Si", "C", "C", "C", "C", "C", "C", "C", "C", "Si", "Si", "Si", "Si", "Si", "Si", "Si", "Si", "C", "C", "C", "C", "C", "C", "C", "C", "Si", "Si", "Si", "Si", "Si", "Si", "Si", "Si", "C", "C", "C", "C", "C", "C", "C", "C", "Si", "Si", "Si", "Si", "Si", "Si", "Si", "Si", "C", "C", "C", "C", "C", "C", "C", "C", "Si", "Si", "Si", "Si", "Si", "Si", "Si", "Si", "C", "C", "C", "C", "C", "C", "C", "C", "Si", "Si", "Si", "Si", "Si", "Si", "Si", "Si", "C", "C", "C", "C", "C", "C", "C", "C", "Si", "Si", "Si", "Si", "Si", "Si", "Si", "Si", "Si", "Rh", "Rh", "Rh", "Rh", "Rh", "Rh", "Rh", "Rh", "Rh", "Rh", "Nb", "Nb", "Nb", "Nb", "Rh", "Rh", "Nb", "Rh", "Rh", "Rh", "Rh", "Rh", "Rh", "Rh", "Rh", "Rh", "Rh", "Rh", "Rh", "Rh", "Nb", "Nb", "Nb", "Nb", "Nb", "Rh", "Rh", "Rh", "Rh", "Rh", "Rh", "Rh", "Rh", "Rh", "Rh", "Rh", "Rh", "Rh", "Rh", "Rh"], "cartesian_positions_angstrom": [[-2.085, 4.225, -14.422], [-0.773, 8.193, -14.381], [-3.252, 6.813, -14.268], [0.425, 5.605, -14.259], [4.143, 4.306, -14.201], [1.65, 9.314, -14.199], [-0.849, 1.988, -14.189], [-5.698, 5.564, -14.117], [2.862, 6.842, -14.154], [1.676, 3.178, -14.14], [-1.493, 6.169, -12.664], [-5.142, 7.525, -12.432], [4.748, 6.239, -12.411], [-2.535, 8.503, -12.21], [2.348, 4.916, -12.326], [-3.453, 4.998, -12.21], [-0.036, 10.097, -12.159], [-0.318, 3.974, -12.173], [0.405, 7.345, -12.139], [3.217, 8.425, -12.128], [4.533, 4.579, -10.501], [-1.357, 7.725, -10.357], [-1.672, 4.594, -10.376], [1.361, 4.6, -10.327], [1.449, 10.719, -10.34], [-1.546, 1.546, -10.412], [1.691, 7.765, -10.315], [1.754, 1.569, -10.34], [-1.516, 9.252, -9.245], [-1.533, 6.158, -9.285], [4.608, 6.139, -9.305], [1.548, 3.079, -9.231], [-4.609, 6.156, -9.278], [1.537, 6.164, -9.252], [-1.539, 3.072, -9.238], [1.555, 9.248, -9.176], [-3.054, 9.239, -8.159], [-3.067, 6.152, -8.175], [-0.004, 6.167, -8.166], [3.088, 6.141, -8.181], [6.148, 6.161, -8.199], [0.001, 9.253, -8.137], [-0.001, 3.075, -8.156], [-3.063, 3.075, -8.129], [-3.083, 7.692, -7.084], [3.092, 4.618, -7.076], [-0.007, 1.532, -7.087], [-0.009, 7.7, -7.069], [-3.062, 4.623, -7.069], [3.084, 7.681, -7.074], [0.017, 4.624, -7.078], [0.011, 10.794, -7.073], [1.537, 1.536, -5.994], [-1.547, 7.695, -5.986], [1.551, 4.622, -5.987], [1.54, 7.693, -5.987], [-4.608, 4.625, -5.986], [4.621, 7.691, -5.985], [-1.53, 10.78, -5.985], [-1.526, 4.625, -5.986], [-1.538, 3.081, -4.902], [-1.538, 6.159, -4.895], [-4.618, 6.159, -4.897], [1.538, 3.078, -4.904], [1.539, 6.158, -4.896], [1.539, 9.238, -4.901], [-1.539, 9.236, -4.9], [4.618, 6.157, -4.895], [0.0, 0.0, -3.81], [0.0, 3.079, -3.81], [-3.079, 3.079, -3.81], [-3.079, 6.157, -3.81], [3.079, 3.079, -3.81], [3.079, 6.157, -3.81], [0.0, 6.157, -3.81], [0.0, 9.236, -3.81], [0.0, 1.539, -2.721], [0.0, 4.618, -2.721], [-3.079, 4.618, -2.721], [-3.079, 7.696, -2.721], [3.079, 4.618, -2.721], [3.079, 7.696, -2.721], [0.0, 7.696, -2.721], [0.0, 10.775, -2.721], [1.539, 10.775, -1.633], [1.539, 1.539, -1.633], [4.618, 7.696, -1.633], [-1.539, 4.618, -1.633], [-1.539, 7.696, -1.633], [4.618, 4.618, -1.633], [1.539, 4.618, -1.633], [1.539, 7.696, -1.633], [-4.618, 6.157, -0.544], [1.539, 3.079, -0.544], [-1.539, 3.079, -0.544], [-1.539, 6.157, -0.544], [-1.539, 9.236, -0.544], [4.618, 6.157, -0.544], [1.539, 6.157, -0.544], [1.539, 9.236, -0.544], [-3.079, 3.079, 0.544], [-3.079, 6.157, 0.544], [0.0, 0.0, 0.544], [0.0, 3.079, 0.544], [0.0, 6.157, 0.544], [0.0, 9.236, 0.544], [3.079, 3.079, 0.544], [3.079, 6.157, 0.544], [-3.079, 4.618, 1.633], [-3.079, 7.696, 1.633], [0.0, 1.539, 1.633], [0.0, 4.618, 1.633], [0.0, 7.696, 1.633], [0.0, 10.775, 1.633], [3.079, 4.618, 1.633], [3.079, 7.696, 1.633], [4.618, 7.696, 2.721], [-1.539, 4.618, 2.721], [-4.618, 4.618, 2.721], [1.539, 1.539, 2.721], [1.539, 4.618, 2.721], [1.539, 7.696, 2.721], [-1.539, 7.696, 2.721], [4.618, 4.618, 2.721], [-1.539, 3.079, 3.81], [-1.539, 6.157, 3.81], [-4.618, 6.157, 3.81], [1.539, 3.079, 3.81], [1.539, 6.157, 3.81], [1.539, 9.236, 3.81], [-1.539, 9.236, 3.81], [4.618, 6.157, 3.81], [-0.001, -0.007, 4.888], [0.001, 3.087, 4.895], [-3.078, 3.082, 4.905], [-3.08, 6.156, 4.898], [3.08, 3.082, 4.906], [3.08, 6.153, 4.899], [0.002, 6.153, 4.884], [-0.001, 9.249, 4.893], [-0.0, 7.697, 5.947], [-0.001, 1.531, 5.958], [-3.085, 7.69, 5.992], [0.012, 4.628, 5.987], [3.082, 7.689, 5.992], [0.0, 10.786, 5.995], [3.096, 4.626, 6.004], [-3.079, 4.624, 6.006], [-1.517, 7.687, 7.039], [1.511, 1.543, 7.059], [1.512, 7.696, 7.045], [4.642, 7.658, 7.061], [-1.524, 4.618, 7.073], [1.555, 4.642, 7.082], [-4.627, 4.643, 7.096], [4.631, 4.623, 7.115], [-1.498, 3.047, 8.114], [1.542, 3.091, 8.121], [1.498, 9.245, 8.134], [-1.514, 9.211, 8.143], [-1.499, 6.163, 8.144], [1.519, 6.186, 8.168], [-4.665, 6.18, 8.197], [4.64, 6.149, 8.235], [3.08, 8.957, 9.075], [-3.069, 6.5, 9.173], [-3.073, 8.977, 9.189], [0.035, 3.073, 9.238], [3.061, 6.413, 9.293], [-0.016, 9.183, 9.295], [0.021, 6.163, 9.349], [-0.001, 0.038, 9.476], [-2.365, 4.697, 10.778], [-0.214, 4.455, 11.074], [0.495, 7.776, 11.157], [0.538, 1.859, 11.217], [-0.539, 10.41, 11.239], [-4.433, 5.571, 11.248], [2.065, 5.57, 11.321], [-1.962, 6.89, 11.336], [4.38, 6.743, 11.384], [2.858, 8.956, 11.337], [3.054, 3.115, 11.463], [1.14, 9.826, 13.212], [-1.192, 2.431, 13.166], [-3.748, 7.379, 13.18], [3.707, 4.951, 13.197], [-2.488, 4.866, 13.194], [-1.218, 8.629, 13.225], [-0.018, 6.159, 13.295], [-6.148, 6.146, 13.231], [1.177, 3.686, 13.242], [2.392, 7.34, 13.268], [-0.652, 4.287, 15.13], [4.295, 6.774, 15.138], [3.064, 3.056, 15.158], [-4.326, 5.513, 15.135], [0.591, 7.973, 15.152], [0.596, 1.838, 15.154], [-0.632, 10.444, 15.173], [-1.871, 6.743, 15.123], [3.056, 9.213, 15.127], [1.821, 5.509, 15.18], [-1.267, 2.466, 17.056], [3.679, 4.895, 17.07], [-3.717, 7.376, 17.064], [1.228, 9.814, 17.053], [-0.028, 6.12, 17.068], [1.196, 3.671, 17.073], [6.139, 6.136, 17.045], [-1.243, 8.586, 17.072], [-2.492, 4.896, 17.067], [2.453, 7.376, 17.07], [-0.644, 4.29, 18.981], [4.298, 6.774, 18.964], [3.063, 3.056, 19.004], [-4.346, 5.483, 18.962], [0.6, 7.983, 18.981], [0.592, 1.82, 18.972], [-0.632, 10.452, 18.989], [-1.851, 6.739, 18.99], [3.062, 9.214, 19.04], [1.814, 5.526, 18.99]]}}], "notes_on_the_results": {"notes": ["the relaxation of cell 1 stopped before it had settled, so those values aren't a fully relaxed interface's", "the search could add or remove atoms at the chemical potentials given, as if from a reservoir, and the interface energy includes what that gained; had the two crystals been their only source, with pure elements left over, the same cells would give 2.13 J/m², or less if those elements reacted in turn"]}, "run_times": ["structure search with the learned potential PET-MAD (223 atoms): 1,848 s on 16 vCPUs (AMD EPYC).", "r²SCAN relaxation in our DFT code (223 atoms): 1,271 s on 16 vCPUs (Intel Xeon).", "r²SCAN single point in our DFT code (223 atoms): 1,473 s on 16 vCPUs (AMD EPYC)."]}